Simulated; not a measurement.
{"material": "amorphous SiO₂/largely crystalline HfO₂ with an oxide layer of 75% Ba and 25% Sr", "family": "dipole layers between amorphous silica and largely crystalline hafnia", "design": {"dopant": "Sr", "codopant": "Ba", "share": 75}, "added_cations_1e14_per_cm2": {"Ba": 5.44, "Sr": 1.81}, "method": "Learned potentials made this structure. NEP89 quenched the two films, and PET-MAD relaxed them, and then, with every mass set to 25 u, melted the middle of the stack at 5000 K, held it at 3200 K for 4.5 ps, cooled it to 1400 K in 9 ps and then to 100 K, and relaxed it. r²SCAN at 500 eV (PAW, Γ point, dipole correction) then relaxed it for up to 12 steps, towards 0.12 eV/Å. Atoms tagged 0 stayed where the potentials put them, and those tagged 2 moved as one body. The undoped stacks' and crystalline oxides' values were calculated beforehand in the DFT code, with the same PAW files. A threshold shift is the vacuum step of a blank, which is the same stack with a layer of HfO₂, less this stack's.", "check_against_measurements": "This method missed its check: for six elements, differences between mean shifts were 0.32 V off, where 0.25 was allowed and predicting no change gives 0.44. That supports a large change's direction, and not its size. The other quantities are unchecked. No measured shift was compared for Ba. Measured with Sr alone, in other stacks: the most negative of five caps of unknown dose (Kirsch et al., Applied Physics Letters, 2008), whose shifts were 0.25 to 0.6 V in size (Sivasubramani et al., VLSI Symposium 2007).", "limits": "There is no silicon channel, gate metal or fixed charge, and the layer was put at the interface by hand. The potentials have no explicit long-range electrostatics. PET-MAD's energies favour large dipoles more than r²SCAN's do, so it probably exaggerates differences between layers. The slab's free faces can set its gap. The melt's height is fixed by an assumed volume for each oxide, which the added thickness mostly repeats.", "note": "This is one small glass. Its step scatters from glass to glass by 0.6 to 1.2 V, depending on the layer, so only the mean of many is a prediction. A state's shares are as the DFT code divides it among the atoms, and another division would give other shares.", "zero_of_the_shifts": "The blank only adds HfO₂ to HfO₂, which should shift nothing, yet its vacuum step lies 0.26 ± 0.05 V from that of the stack with no layer, for an unknown cause. So the zero of these shifts is unsure by about that much, and those from the blank were mostly more negative than the measured ones.", "threshold_shift_of_all_cells_V": {"mean": -1.369, "standard_error": 0.078, "cells": 128, "mean_from_the_stack_with_no_layer": -1.104}, "r2SCAN": {"vacuum_step_hafnia_less_silica_eV": -0.41, "slab_gap_eV": 4.044, "highest_filled_state_shares": {"O": 0.9, "Si": 0.0, "Hf": 0.04, "Sr": 0.0, "Ba": 0.05}, "lowest_empty_state_shares": {"O": 0.66, "Si": 0.19, "Hf": 0.02, "Sr": 0.03, "Ba": 0.1}, "threshold_shift_V": -1.013, "largest_force_left_eV_per_angstrom": 0.107, "dopants": {"Ba": {"effective_coordination_number": 5.11, "oxygen_bond_angstrom": 2.708, "share_of_its_oxygens_on_Si": 0.72, "share_of_its_oxygens_on_Hf": 0.36}, "Sr": {"effective_coordination_number": 5.15, "oxygen_bond_angstrom": 2.508, "share_of_its_oxygens_on_Si": 0.64, "share_of_its_oxygens_on_Hf": 0.36}}, "Si_O_Si_bridges": 43, "oxygens_on_one_Si": 11, "O_O_bonds": 0}, "structure_from_the_learned_potentials": {"cell_angstrom": [10.5, 10.5, 30.0], "elements": "O O Si O O O O O O Si Si O Si Si Si O O O Si O O O Si O O O Si Si O O Si O O O Si O Si O O Si O O O O O Si O Si O Si Si O O Si Si Si O O O O O Si O O O O Si Si O O O O Hf Hf O Hf O O Hf O Hf O O Hf Hf O Hf O Hf O O O O O O Hf O O O O O Hf O Hf O O Hf Hf O O Hf O O O O O O O O O Hf O O O O Hf O O Hf Hf Hf O O Hf O Hf Hf O O O O O Hf O O Sr O O Ba Ba O O Ba Sr O O Ba Ba Ba O", "tags": "1000010001111101010001000001111010010001110111011001110010010001001010101112121211112221212222111111221111212121222121221211221211112222222211221111111111111111", "positions_angstrom": [[6.254, 2.741, 12.085], [2.27, 1.735, 8.638], [4.449, 5.534, 6.44], [8.019, 7.15, 5.448], [8.524, 3.012, 6.672], [7.691, 4.899, 12.027], [5.318, 6.712, 5.7], [0.569, 9.319, 8.888], [6.514, 10.289, 7.938], [3.59, 0.199, 10.434], [6.109, 4.485, 11.91], [5.936, 8.626, 10.09], [1.297, 1.765, 16.214], [3.587, 9.043, 13.101], [6.81, 8.898, 8.756], [9.902, 5.529, 10.665], [5.598, 1.404, 6.075], [8.348, 9.047, 9.382], [6.651, 0.181, 6.34], [6.735, 7.722, 7.646], [9.37, 0.597, 8.091], [7.788, 1.851, 10.111], [8.494, 4.187, 7.785], [1.124, 5.967, 8.563], [9.398, 8.479, 7.139], [2.342, 7.92, 7.417], [1.857, 1.486, 7.05], [9.266, 2.556, 10.134], [5.112, 0.836, 10.44], [5.242, 4.733, 13.262], [6.503, 1.462, 11.14], [7.057, 4.287, 8.485], [7.562, 8.257, 12.252], [2.818, 5.676, 6.346], [5.484, 4.293, 8.83], [1.506, 2.894, 15.061], [4.62, 2.615, 6.573], [8.17, 0.663, 5.903], [8.886, 5.684, 7.369], [6.152, 7.844, 11.532], [5.246, 4.218, 10.421], [5.878, 6.309, 11.294], [1.88, 10.378, 6.818], [1.58, 3.899, 10.221], [3.784, 10.07, 14.292], [1.627, 2.297, 9.987], [4.791, 5.529, 8.036], [0.945, 5.45, 10.075], [6.974, 9.671, 14.498], [1.972, 9.331, 8.052], [1.638, 6.504, 7.097], [9.504, 3.189, 11.637], [3.179, 9.696, 11.645], [9.278, 4.779, 12.032], [9.27, 1.555, 6.768], [6.573, 7.714, 6.026], [1.737, 6.482, 10.959], [0.367, 1.914, 6.491], [4.869, 4.063, 5.841], [9.329, 9.961, 13.213], [4.868, 2.918, 8.174], [9.285, 6.987, 6.486], [3.149, 9.836, 9.044], [10.036, 5.334, 13.311], [9.59, 3.572, 8.813], [6.321, 9.27, 5.553], [7.744, 9.709, 13.099], [9.541, 9.507, 8.395], [7.012, 0.296, 12.116], [3.066, 2.214, 6.253], [0.136, 1.638, 10.176], [0.346, 6.641, 6.095], [5.022, 4.327, 20.301], [8.436, 4.668, 20.449], [8.48, 0.764, 18.904], [3.193, 0.782, 23.015], [6.67, 0.582, 20.822], [8.443, 9.874, 22.536], [5.082, 9.728, 20.446], [6.692, 7.469, 24.549], [10.32, 1.766, 19.05], [10.153, 8.549, 20.611], [1.349, 5.623, 18.76], [6.5, 1.692, 18.742], [10.192, 6.03, 23.026], [3.189, 4.656, 24.5], [8.446, 3.365, 24.123], [5.076, 5.663, 18.803], [4.944, 8.617, 24.12], [6.769, 8.56, 20.568], [1.444, 7.146, 22.734], [4.941, 1.9, 22.729], [4.943, 7.148, 22.731], [3.191, 9.906, 24.483], [4.914, 0.383, 18.813], [8.445, 9.762, 20.376], [3.304, 3.19, 20.67], [6.783, 1.557, 16.858], [4.589, 8.137, 19.374], [10.221, 0.574, 20.889], [10.191, 7.468, 24.549], [3.193, 6.029, 23.026], [3.182, 0.276, 20.796], [1.474, 4.407, 20.399], [2.733, 1.535, 17.022], [9.936, 3.331, 20.24], [6.692, 6.032, 23.023], [3.203, 1.753, 19.078], [10.197, 2.215, 24.543], [1.303, 0.327, 18.839], [8.443, 8.62, 24.121], [1.547, 2.918, 19.031], [8.448, 4.624, 22.543], [1.447, 1.9, 22.724], [1.438, 9.872, 22.536], [6.561, 7.701, 17.176], [6.695, 9.912, 24.492], [1.828, 8.171, 19.271], [4.948, 9.873, 22.537], [10.198, 4.658, 24.5], [1.318, 9.684, 20.469], [3.193, 2.212, 24.549], [6.66, 5.754, 20.912], [0.058, 7.639, 17.116], [4.938, 4.622, 22.544], [4.942, 3.365, 24.124], [8.479, 5.916, 18.879], [6.693, 4.659, 24.494], [3.246, 6.721, 18.811], [6.689, 7.172, 19.011], [10.214, 7.195, 19.01], [3.169, 5.735, 20.771], [8.441, 7.149, 22.732], [10.195, 0.781, 23.016], [6.693, 2.218, 24.545], [1.443, 8.616, 24.121], [6.693, 0.783, 23.018], [3.195, 7.466, 24.552], [10.192, 9.91, 24.491], [8.444, 1.9, 22.73], [10.258, 5.795, 20.893], [4.815, 2.931, 18.705], [1.446, 3.364, 24.122], [1.443, 4.62, 22.541], [3.153, 6.906, 16.845], [2.063, 9.195, 16.745], [8.508, 8.478, 18.801], [2.623, 1.487, 10.983], [0.657, 1.329, 13.187], [0.875, 5.274, 16.08], [2.56, 7.853, 13.487], [0.82, 0.346, 15.538], [5.279, 1.564, 14.888], [3.588, 5.999, 12.146], [4.991, 8.25, 12.643], [10.459, 2.204, 17.099], [0.075, 7.786, 12.407], [8.576, 9.764, 16.504], [5.298, 7.065, 15.302], [6.951, 3.347, 19.966]]}, "structure_after_r2SCAN": {"cell_angstrom": [10.5, 10.5, 30.0], "elements": "O O Si O O O O O O Si Si O Si Si Si O O O Si O O O Si O O O Si Si O O Si O O O Si O Si O O Si O O O O O Si O Si O Si Si O O Si Si Si O O O O O Si O O O O Si Si O O O O Hf Hf O Hf O O Hf O Hf O O Hf Hf O Hf O Hf O O O O O O Hf O O O O O Hf O Hf O O Hf Hf O O Hf O O O O O O O O O Hf O O O O Hf O O Hf Hf Hf O O Hf O Hf Hf O O O O O Hf O O Sr O O Ba Ba O O Ba Sr O O Ba Ba Ba O", "tags": "1000010001111101010001000001111010010001110111011001110010010001001010101112121211112221212222111111221111212121222121221211221211112222222211221111111111111111", "positions_angstrom": [[6.344, 2.747, 12.028], [2.27, 1.735, 8.638], [4.449, 5.534, 6.44], [8.019, 7.15, 5.448], [8.524, 3.012, 6.672], [7.723, 4.97, 11.786], [5.318, 6.712, 5.7], [0.569, 9.319, 8.888], [6.514, 10.289, 7.938], [3.62, 0.211, 10.41], [6.135, 4.522, 11.85], [5.913, 8.576, 10.061], [1.989, 2.286, 15.763], [3.651, 9.134, 13.088], [6.81, 8.898, 8.756], [10.045, 5.614, 10.621], [5.598, 1.404, 6.075], [8.347, 9.048, 9.378], [6.651, 0.181, 6.34], [6.735, 7.722, 7.646], [9.37, 0.597, 8.091], [7.827, 1.874, 10.059], [8.494, 4.187, 7.785], [1.124, 5.967, 8.563], [9.398, 8.479, 7.139], [2.342, 7.92, 7.417], [1.857, 1.486, 7.05], [9.286, 2.591, 10.133], [5.13, 0.863, 10.382], [5.416, 4.665, 13.296], [6.538, 1.478, 11.068], [7.057, 4.287, 8.485], [7.542, 8.21, 12.18], [2.818, 5.676, 6.346], [5.484, 4.293, 8.83], [2.128, 3.256, 14.458], [4.62, 2.615, 6.573], [8.17, 0.663, 5.903], [8.886, 5.684, 7.369], [6.093, 7.806, 11.516], [5.268, 4.182, 10.404], [5.743, 6.272, 11.367], [1.88, 10.378, 6.818], [1.609, 3.871, 10.2], [3.967, 10.24, 14.172], [1.638, 2.283, 9.986], [4.791, 5.529, 8.036], [1.099, 5.446, 10.087], [7.109, 9.697, 14.38], [1.972, 9.331, 8.052], [1.638, 6.504, 7.097], [9.544, 3.283, 11.602], [3.234, 9.689, 11.595], [9.309, 4.895, 11.943], [9.27, 1.555, 6.768], [6.573, 7.714, 6.026], [2.0, 6.366, 10.991], [0.367, 1.914, 6.491], [4.869, 4.063, 5.841], [9.4, 9.965, 13.035], [4.868, 2.918, 8.174], [9.285, 6.987, 6.486], [3.149, 9.836, 9.044], [10.002, 5.498, 13.236], [9.59, 3.572, 8.813], [6.321, 9.27, 5.553], [7.804, 9.696, 12.956], [9.541, 9.507, 8.395], [7.056, 0.263, 11.971], [3.066, 2.214, 6.253], [0.14, 1.644, 10.185], [0.346, 6.641, 6.095], [5.822, 4.751, 19.809], [9.223, 5.068, 19.986], [9.272, 1.186, 18.401], [3.989, 1.222, 22.54], [7.458, 1.036, 20.33], [9.239, 10.314, 22.061], [5.86, 10.176, 19.974], [7.488, 7.909, 24.075], [11.092, 2.203, 18.566], [10.95, 9.016, 20.192], [2.117, 6.024, 18.329], [7.285, 2.119, 18.233], [10.988, 6.47, 22.551], [3.985, 5.096, 24.025], [9.242, 3.805, 23.648], [5.847, 6.089, 18.318], [5.74, 9.057, 23.646], [7.541, 9.022, 20.152], [2.24, 7.586, 22.259], [5.737, 2.34, 22.255], [5.739, 7.588, 22.257], [3.987, 10.346, 24.008], [5.704, 0.804, 18.309], [9.229, 10.222, 19.927], [4.145, 3.61, 20.194], [7.532, 1.934, 16.357], [5.353, 8.551, 18.97], [11.018, 1.034, 20.407], [10.987, 7.908, 24.074], [3.989, 6.469, 22.552], [3.966, 0.725, 20.306], [2.271, 4.83, 19.957], [3.458, 2.113, 16.511], [10.708, 3.752, 19.766], [7.488, 6.472, 22.548], [4.004, 2.197, 18.6], [10.993, 2.655, 24.068], [2.057, 0.754, 18.319], [9.239, 9.06, 23.646], [2.334, 3.291, 18.678], [9.244, 5.064, 22.068], [2.243, 2.34, 22.249], [2.234, 10.311, 22.061], [7.364, 8.095, 16.821], [7.491, 10.352, 24.018], [2.571, 8.593, 18.798], [5.744, 10.312, 22.062], [10.994, 5.098, 24.026], [2.106, 10.148, 19.977], [3.989, 2.652, 24.075], [7.447, 6.183, 20.436], [0.704, 7.963, 16.709], [5.734, 5.062, 22.069], [5.738, 3.805, 23.65], [9.272, 6.309, 18.423], [7.489, 5.098, 24.02], [4.002, 7.15, 18.357], [7.466, 7.584, 18.654], [10.981, 7.62, 18.644], [3.957, 6.153, 20.302], [9.237, 7.589, 22.257], [10.991, 1.22, 22.542], [7.489, 2.658, 24.071], [2.239, 9.055, 23.646], [7.489, 1.223, 22.543], [3.991, 7.906, 24.077], [10.988, 10.35, 24.016], [9.24, 2.34, 22.255], [11.041, 6.232, 20.428], [5.604, 3.361, 18.187], [2.242, 3.804, 23.647], [2.239, 5.06, 22.066], [3.895, 7.276, 16.411], [2.618, 9.466, 16.196], [9.278, 8.872, 18.433], [2.642, 1.481, 10.972], [0.665, 1.547, 13.072], [1.197, 5.558, 15.849], [2.517, 8.063, 13.541], [1.318, 0.848, 15.342], [5.565, 1.84, 14.693], [3.52, 5.904, 12.657], [4.991, 8.244, 12.662], [11.278, 2.973, 16.685], [0.232, 7.908, 12.179], [9.053, 10.012, 16.106], [6.1, 7.149, 15.08], [7.743, 3.788, 19.446]]}, "run_times": ["melt and quench of 2 cells with the learned potential PET-MAD, 64 runs (160 atoms): 3,698 to 8,943 s each on 4 vCPUs (AMD EPYC, Intel Xeon).", "r²SCAN relaxation, 128 runs (160 atoms): 133 to 767 s each on 16 vCPUs (AMD EPYC, Intel Xeon).", "HSE06 single point, 4 runs (160 atoms): 456 to 1,087 s each on 16 vCPUs (AMD EPYC, Intel Xeon)."]}